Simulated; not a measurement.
{"formula": "SrY2O4", "space_group": "Cmcm", "property": "point defect", "of": {"defect": "interstitial H"}, "method": {"name": "r²SCAN supercell at one k-point, searched from several starting structures in PBEsol, corrected for its size, and set against HSE06's band edges", "program": "VASP 6.6.1, with our DFT code for the band edges and the permittivity, and pydefect 0.10.1 for the correction", "known_error": "Hydrogen's levels were 0.07 eV from measured ones on average in eight semiconductors, though in wide gaps it came out deep where a shallow state is also seen; formation energies were 0.5 eV off for Schottky and Frenkel pairs, nearly all in halides, and a like calculation of neutral oxygen vacancies was 0.8 eV off."}, "notes": ["Charges from +1 to −1 were calculated, in a supercell of 70 atoms whose images lie 10.1 Å apart. There, at one mean-value k-point, away from Γ, VASP relaxed eleven defect structures with PBEsol, and then, with r²SCAN, the best at each charge that the defect held. A relaxation stops, often at its first step in the second functional, once it is predicted to gain under 4 meV more in the first or 8 meV in the second, and that gain is counted. One that runs out of steps may have up to 50 meV left. The size correction (after Kumagai and Oba) uses a static permittivity of 16.2 to 19.2 by axis.", "Only its likeliest places were calculated, so a lower one may have been missed. Only the nearest neighbours are listed, so longer bonds may be left out. HSE06 often makes so wide a gap too narrow, by a few tenths of an eV or, in the widest, by over 2 eV, so levels may lie further from one edge or both than is given, and one just inside the true gap may be missed. The edges' error also passes into the formation energies of charged states, and of those with a shallow or localised carrier.", "The remaining notes are on the crystal's structure and ground state.", "The gap in r²SCAN is typically 20 to 30% too narrow, by our tests."], "values": {"host_band_gap_eV": 4.7, "stable_charges": [1, -1], "transition_levels": [{"charges": "+1/-1", "above_valence_band_eV": 3.97, "below_conduction_band_eV": 0.73}], "formation_energy_with_fermi_level_at_valence_band_top_eV": {"+1": -2.13, "-1": 5.8}, "formation_energy_with_fermi_level_in_mid_gap_eV": 0.22, "growth_for_these_energies": {"favours_the_defect": "most", "chemical_potentials_from_elements_at_0_K_eV": {"H": -0.71}, "in_equilibrium_with": ["H₂ gas at 1000 K and 1 bar"]}}, "structure": {"cell": {"a": 3.363, "b": 11.15, "c": 11.096}, "sites": [["Sr", "4c", 0, 0.1128, 0.25], ["Y", "8f", 0, 0.3669, 0.0727], ["O", "4a", 0, 0, 0], ["O", "4c", 0, 0.4545, 0.25], ["O", "8f", 0, 0.2645, 0.6087]], "relaxed_in": "r²SCAN", "starting_structure": "a calculated one from the Alexandria database"}, "ground_state": {"method": "r²SCAN", "program": "our DFT code", "energy_above_hull_meV_per_atom": 32, "magnetic_order": "none"}, "notes_on_the_results": {"notes": ["Aligned by the mean electrostatic potential, HSE06's valence-band top lies 0.76 eV below r²SCAN's, and its conduction-band bottom 0.26 eV above r²SCAN's, whose gap is 3.68 eV with the supercell's settings. Unless it is said below, a deep level stays put while those edges move, so its depth changes by that edge's shift.", "The level (+1/−1) takes more than one electron at once (negative U), and there the charge 0 lies 0.70 eV higher by a hydrogen-like estimate.", "At a charge of +1, it has 1 O at 1.02 Å. At a charge of −1, it has 2 Y at 1.99 Å, 4 O at 2.26 to 2.36 Å and 2 Sr at 2.40 Å.", "H₂ is taken as no richer than at 1000 K and 1 bar, and all else is at 0 K. Steam and hydrogen's other gaseous compounds are counted only as solids at 0 K, so in a crystal that hydrogen reduces easily the true formation energy is higher. With the Fermi level less than 2.13 eV above the valence-band top its energy is below zero, so it would form until it had pushed the Fermi level back.", "The remaining notes are on the crystal's structure and ground state.", "The crystal lies 32 meV per atom above another structure of this formula, a measured one (COD 2002282) in space group Pnma."]}, "run_times": {"this_property": ["Our DFT code, r²SCAN single point (14 atoms, 48 k-points): 9 s on 4 vCPUs (AMD EPYC).", "Our DFT code, HSE06 single point with band energies (14 atoms, 24 k-points, bands at 1 k-point): 30 s on 16 vCPUs (AMD EPYC).", "Our DFT code, r²SCAN single point with band energies (14 atoms, 96 k-points, bands at 4 k-points): 13 s on 4 vCPUs (AMD EPYC).", "Our DFT code, r²SCAN DFPT Γ-point phonons, permittivity and Born charges with their ground state (14 atoms, 48 k-points, further k-points of its own for the field's response): 28 s on 16 vCPUs (AMD EPYC).", "pydefect, finite-size charge corrections, 13 runs: 2 to 4 s each on 4 vCPUs, summing to 37 s.", "Its runs, timed or not, include those on the perfect crystal, and any on an element, but not those behind its hull of competing phases."]}}